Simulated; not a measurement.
{"formula": "NaNp2F8", "space_group": "C2/m", "property": "band gap", "method": {"name": "HSE06, without phonons or spin–orbit coupling", "program": "The DFT code, with its own PAW data", "known_error": "We have no test on such magnets, and in our tests on four magnetic dioxides of actinides HSE06 missed the measured gap by 0.3 eV on average."}, "notes": ["HSE06 with spin–orbit coupling isn't set up here for magnets.", "Spin–orbit coupling, which is left out, splits a partly filled f shell, and may change this gap markedly.", "The remaining notes are on the crystal's structure and ground state.", "A partly filled 5f shell has several states in r²SCAN, and a calculation can end in one that is up to 0.1 eV per atom above the lowest, with another gap and another ranking of the magnetic orders.", "The ground state's moments on neptunium are the spins alone, without the orbital moments that spin–orbit coupling brings. The real moments on neptunium, and their order, may be quite different, or they may vanish.", "r²SCAN can give a metal moments that are too large, or that the real one lacks, and can choose the wrong order."], "caution": "The crystal's structure or ground state is in some doubt; see the notes after the results.", "values": {"band_gap_eV": 0.11, "gap_type": null, "least_direct_gap_eV": null, "band_gap_with_spin_orbit_eV": null}, "structure": {"cell": {"a": 13.891, "b": 3.924, "c": 5.588, "beta": 113.91}, "sites": [["Na", "2a", 0, 0, 0], ["Np", "4i", 0.3382, 0, 0.3369], ["F", "4i", 0.0987, 0, 0.4393], ["F", "4i", 0.1767, 0, 0.9487], ["F", "4i", 0.2932, 0, 0.6913], ["F", "4i", 0.4801, 0, 0.245]], "relaxed_in": "r²SCAN", "starting_structure": "a calculated one from the Alexandria database"}, "ground_state": {"method": "r²SCAN", "program": "dft", "energy_above_hull_meV_per_atom": 2, "band_gap_eV": 0.0, "band_gap_with_spin_orbit_eV": 0.0, "magnetic_order": "ferromagnetic", "kind_of_order_is_decided_in_this_method": false}, "notes_on_the_results": {"notes": ["By itself the majority spin has a gap of 0.11 eV, and the minority spin one of 8.53.", "The band edges were sought over the whole zone, but the least direct gap wasn't.", "HSE06's state is the lowest that the DFT code found in a search among other orbitals, spin states and valences, in the ground state's cell and magnetic order.", "It lies 0.2 meV per atom below the state that HSE06 reaches without a search, which over the whole zone has no gap, or one under 0.05 eV.", "So the result hangs on a very small difference in energy.", "Its electrons have less symmetry than the structure, which wasn't relaxed in that state.", "A distortion would probably widen the gap.", "The search can miss a lower state, and doesn't try orders of the charges or orbitals that need a larger cell.", "The gap is from a k-mesh of 135 points, and changes by under 1% on one of 336.", "The remaining notes are on the crystal's structure and ground state.", "The magnetic order is undecided, since the lowest states are too close to rank with confidence.", "The ground state's Fermi level lies about 0.1 eV above a gap of about 0.6 eV, with 1 electron between them for every 11 atoms, and about 0.1 eV below a gap of about 1.1 eV, with 1 hole between them for every 11 atoms. r²SCAN puts the filled 5f levels of neptunium too high and the empty ones too low, which can close a gap, and then makes its magnetic order unreliable. Such salts are usually insulators, so the real crystal may well have a gap."]}, "run_times": {"this_property": ["HSE06 single point (11 atoms, 135 k-points, spin-polarised): 69 s on 16 vCPUs (Intel Xeon).", "HSE06 search for a lower state of the electrons (11 atoms, 135 k-points, spin-polarised): 19 min on 16 vCPUs (Intel Xeon).", "HSE06 single point with a search for the band edges (11 atoms, 135 k-points, spin-polarised): 43 s on 16 vCPUs (Intel Xeon).", "HSE06 single point with a search for the band edges, on a denser k-mesh (11 atoms, 336 k-points, spin-polarised): 85 s on 16 vCPUs (Intel Xeon).", "HSE06 single point, repeated for the band edges of the state without a search (11 atoms, 135 k-points, spin-polarised): 72 s on 16 vCPUs (Intel Xeon).", "HSE06 single point for the band edges of the state without a search (11 atoms, 135 k-points, spin-polarised): 42 s on 16 vCPUs (Intel Xeon).", "Together these used 6.3 vCPU-hours."]}}